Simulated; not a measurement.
{"formula": "Ca8RhAg2", "space_group": "C2/m", "property": "optical response and colour of a metal", "method": {"name": "r²SCAN", "program": "dft", "known_error": "In our tests on 21 metals, its reflectance near 633 nm missed the measured one by 4 percentage points in the median, but by 19 to 28 in copper, TiN and AuAl₂, and in an earlier test by 38 in VN."}, "notes": ["The spectrum is that of independent particles, without local fields or spin–orbit coupling. The free electrons' damping isn't calculated, but taken as 0.1 eV. The transitions between bands are smeared by 0.1 eV, and their lifetimes, which would smooth peaks and dips, are left out.", "A reflectance is a flat surface's at normal incidence, and the colour is that of its mirror reflection in daylight. They and ε are means over polarisations. The film is free-standing and has that mean ε, and the sunlight is AM1.5G. The sphere is far smaller than the wavelength, and a value for a range is a mean over photon energy.", "The lowest plasmon is taken as the first energy at which ε₁ rises through zero with an ε₂ under 2, or under 5 if that zero is sharp. The strongest peak of energy loss can lie far higher. Over 8 eV ε₁ often grazes zero, so the plasmon can be many eV wide, and another zero could have counted. Its energy hasn't been tested against measurement."], "structure": {"cell": {"a": 18.645, "b": 5.275, "c": 7.174, "beta": 107.44}, "sites": [["Ca", "4i", 0.0887, 0, 0.4159], ["Ca", "4i", 0.1557, 0, 0.9604], ["Ca", "4i", 0.2926, 0, 0.6906], ["Ca", "4i", 0.471, 0, 0.1953], ["Rh", "2a", 0, 0, 0], ["Ag", "4i", 0.3156, 0, 0.2869]], "relaxed_in": "r²SCAN", "starting_structure": "a calculated one from the Alexandria database"}, "values": {"unscreened_plasma_energy_of_free_electrons_eV": 3.14, "least_unscreened_plasma_energy_over_polarisations_eV": 2.81, "polarisation_of_plasmon_and_onset": "in the direction in which the crystal conducts best", "lowest_plasmon_eV": 9.47, "interband_onset_eV": null, "reflectance_percent": {"450 nm": 55, "550 nm": 60, "633 nm": 61, "650 nm": 62}, "permittivity_at_633_nm": {"ε1": -6.7, "ε2": 8.3}, "interband_ε2": {"0.5 eV": 70, "0.75 eV": 39, "1 eV": 24, "1.25 eV": 16, "1.5 eV": 12, "2 eV": 8.1, "3 eV": 3.4, "5 eV": 3.2}, "plasmonic_quality_−ε1/ε2_at_633_nm": 0.8, "colour_CIELAB": {"L*": 82, "a*": -3, "b*": 5, "C*": 5}, "sunlight_absorbed_by_an_opaque_piece_percent": 35, "daylight_through_a_10_nm_film_percent": 47, "width_of_hyperbolic_range_eV": 0.0, "absorption_of_a_small_sphere_in_water_um2_per_um3": {"400 to 700 nm": 48, "700 to 1350 nm": 7.3}, "mean_interband_ε2_from_800_to_2500_nm": 29}, "ground_state": {"method": "r²SCAN", "program": "dft", "energy_above_hull_meV_per_atom": 61, "magnetic_order": "none"}, "notes_on_the_results": {"notes": ["The free electrons' plasma energy is 3.14 eV (3.3 along b, 3.3 at 33° from c and 2.8 at 16° from a). The plasmon is given for light polarised in the direction in which the crystal conducts best. That polarisation's ε₁ first rises through zero at 3.99 eV, but with an ε₂ of 3.1 that is too damped to count as a plasmon. With such a loss a zero counts only if its width is under a fifth of its energy, and this one's width is 3.42 eV. The lowest zero that is sharp, or has little loss, is the plasmon at 9.47 eV.", "For light polarised in the direction in which the crystal conducts best, the ε₂ of the transitions between bands is already over 1 at 0.3 eV, the lowest energy that is looked at, so no onset is given. A clear window, in which it stays under 1 just above the plasmon, is looked for only where the plasmon lies under 5 eV.", "At 633 nm, depending on the polarisation, the reflectance runs from 57 to 63%, a contrast of 6 points.", "Between 0.5 and 5 eV, a small sphere of it in water absorbs with its most prominent peak at 3.04 eV, where its cross-section for each volume is 86 μm² per μm³ and ε is −2.7 + 3.2i for the polarisation that absorbs most. The sphere's plasmon needs ε₁ near −3.5 and a small ε₂.", "From 4.62 eV to 5.15 eV, ε₁ is negative for one polarisation and positive for another, and that is the widest of several such stretches. But to count as hyperbolic it has to be larger in size than ε₂ in both, and no such range is 0.05 eV wide. Within that stretch it comes nearest at 4.83 eV, where ε is −0.43 + 2.8i along b and 0.48 + 3.0i at 3° from a."]}, "run_times": {"this_property": ["r²SCAN single point with independent-particle optics (11 atoms, 200 k-points, 100-point k-mesh for the optics, 205 bands, k·p interpolation between the k-points): 52 s on 16 vCPUs (AMD EPYC)."]}}